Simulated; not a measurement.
{"formula": "Hf2Pd5Pt5", "space_group": "C2/m", "property": "electric field gradients and quadrupole couplings", "method": {"name": "r²SCAN", "program": "our DFT code", "known_error": "These runs use's own PAW data, which differ from the ground state's."}, "notes": ["The gradients are for atoms at rest. Vzz is the tensor's principal value of largest size. A coupling is the size of eQVzz/h, for the isotope's tabulated quadrupole moment Q (Stone, IAEA, INDC(NDS)-0833, 2021). A site's number counts its element's sites in the structure's order.", "Spin–orbit coupling is left out, which can move the gradients at and beside Hf and Pt. In our tests it moved some heavy elements' by next to nothing, and Bi's in Bi₂Se₃ by over half."], "caution": "Some of these results are doubtful; see the notes after them.", "structure": {"cell": {"a": 11.876, "b": 3.951, "c": 8.922, "beta": 115.72}, "sites": [["Hf", "4i", 0.0841, 0, 0.7529], ["Pd", "2a", 0, 0, 0], ["Pd", "4i", 0.1675, 0, 0.5009], ["Pd", "4i", 0.2538, 0, 0.2529], ["Pt", "2d", 0, 0.5, 0.5], ["Pt", "4i", 0.334, 0, 0.9963], ["Pt", "4i", 0.4185, 0, 0.7474]], "relaxed_in": "r²SCAN", "starting_structure": "a calculated one from the Alexandria database"}, "values": {"sites": {"Hf": {"Vzz_1e21_V_per_m2": 5.9, "asymmetry": 0.06, "isotope": "177Hf", "quadrupole_coupling_size_MHz": 481, "highest_NQR_line_MHz": 103}, "Pd1": {"Vzz_1e21_V_per_m2": 8.17, "asymmetry": 0.04, "isotope": "105Pd", "quadrupole_coupling_size_MHz": 130, "highest_NQR_line_MHz": 39.1}, "Pd2": {"Vzz_1e21_V_per_m2": -3.58, "asymmetry": 0.49, "isotope": "105Pd", "quadrupole_coupling_size_MHz": 57.1, "highest_NQR_line_MHz": 16.4}, "Pd3": {"Vzz_1e21_V_per_m2": -5.27, "asymmetry": 0.19, "isotope": "105Pd", "quadrupole_coupling_size_MHz": 84.2, "highest_NQR_line_MHz": 25.1}, "Pt1": {"Vzz_1e21_V_per_m2": -18.5, "asymmetry": 0.15, "Vzz_axis": "at 40° to its shortest bond (to Pt)"}, "Pt2": {"Vzz_1e21_V_per_m2": -3.49, "asymmetry": 0.76, "Vzz_axis": "along a"}, "Pt3": {"Vzz_1e21_V_per_m2": -8.76, "asymmetry": 0.32, "Vzz_axis": "at 32° to its shortest bond (to Pt)"}}}, "ground_state": {"method": "r²SCAN", "program": "our DFT code", "energy_above_hull_meV_per_atom": 19, "magnetic_order": "none"}, "notes_on_the_results": {"notes": ["By Löwdin's projections in our DFT code, Pt1's d orbitals hold 8.99 electrons, and dxy + dx²−y² − (dxz + dyz)/2 − dz² is −0.01, with z along the axis of Vzz; Pt2's d orbitals hold 9.00 electrons, and dxy + dx²−y² − (dxz + dyz)/2 − dz² is +0.02, with z along the axis of Vzz; Pt3's d orbitals hold 9.02 electrons, and dxy + dx²−y² − (dxz + dyz)/2 − dz² is +0.04, with z along the axis of Vzz. These counts move charge from anions to cations, so they compare only between sites with like neighbours, and to about 0.03 electron. A positive imbalance makes Vzz more positive, but uneven p orbitals, which aren't counted, often outweigh it.", "The gradient at Pd1, Pd2, Pd3, Pt1, Pt2 and Pt3 is what is left of large parts that cancel. In our repeats of gradients over 0.3 × 10²¹ V/m² that passed our other checks, our DFT code's and VASP's sizes differed by over a quarter at 3 of 36 sites of Pd.", "At Hf, Pd1, Pd2 and Pd3, a coarser mesh of k-points may change the gradient by up to a quarter, or by 0.04 × 10²¹ V/m² where it is small.", "We haven't compared a gradient at Pt1, Pt2 and Pt3 with measurement, so the known error doesn't cover it."]}, "run_times": {"this_property": ["Our DFT code, r²SCAN single point with electric field gradients (12 atoms, 1,080 k-points): 2.0 min on 16 vCPUs (Intel Xeon).", "Our DFT code, r²SCAN single point with electric field gradients on a coarser k-mesh as a check (12 atoms, 525 k-points): 68 s on 4 vCPUs (Intel Xeon).", "Our DFT code, r²SCAN single point (12 atoms, 525 k-points): 30 s on 16 vCPUs (AMD EPYC).", "Together these used 45 vCPU-minutes."]}}